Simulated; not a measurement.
{"formula": "Fe0.75Y0.25Pd3", "space_group": "Pm-3m", "property": "random alloy", "of": {"alloy": "Fe1-xYxPd3", "x": 0.25}, "method": {"name": "r²SCAN on a special quasirandom cell of 64 atoms, at 0 K and without the entropy of mixing", "program": "The DFT code, and icet 4.0 for the arrangement", "known_error": "We have no test on such alloys, and in our tests on eight alloys of two metals, the mixing energy missed the measured or fitted one by 17 meV per atom on average, and by 48 in Cu–Au."}, "notes": ["In our tests on metals, r²SCAN made strong magnets' moments 14% too large on average, and gave moments to many that have no magnetic order, which can also shift a mixing energy.", "The cell holds only 4 Y atoms, so it is a rough stand-in for a random alloy.", "The distances are means over each shared site's 12 nearest atoms.", "r²SCAN puts the magnetic metals Cr, Fe and Co too low in energy beside many of their compounds, so one that has been made can seem unstable, most of all where that element is among its competing phases. In our tests, the formation energies of CoSb, Co₂P, Zr₂Co, HfCo₂, FeGe, FeSi and Cr₃Si lay about 0.1 to 0.2 eV per atom above measured ones, but those of Pt's alloys with Cr or Fe (CrPt₃, FePt, FePt₃ and Fe₃Pt) lay about as far below."], "values": {"mixing_energy_meV_per_atom": 29.5, "interaction_parameter_eV_per_shared_site": 0.63, "formation_energy_eV_per_atom": -0.308, "net_spin_moment_μB_per_atom": 0.83, "mean_sizes_of_spin_moments_in_atomic_spheres_μB": {"Fe": 3.59, "Pd": 0.26}, "density_g_per_cm3": 10.54, "volume_Å3_per_atom": 15.1, "volume_above_vegards_law_percent": 0.3, "mean_nearest_neighbour_distances_Å": {"Fe–Pd": 2.75, "Y–Pd": 2.84}}, "structure": {"cell": {"a": 3.924}, "sites": [[{"Fe": 0.75, "Y": 0.25}, "1a", 0, 0, 0], ["Pd", "3c", 0, 0.5, 0.5]], "relaxed_in": "r²SCAN", "starting_structure": "one between the relaxed FePd3 and YPd3, both begun in the structure of FePd3, which is a calculated one from the Materials Project"}, "ground_state": {"method": "r²SCAN", "program": "dft", "energy_above_hull_meV_per_atom": 30}, "notes_on_the_results": {"notes": ["The mixing energy takes the end members on the cell's own k-points, and would be 29.5 meV per atom with them on their usual meshes. In our tests on small cells of metals, the k-points left errors of up to 4 meV per atom in the mixing energy.", "The cell's spins were started in the ferromagnetic order that was found for FePd3. No other start was tried, so a lower state may exist, and a real alloy's spins may be disordered. The mixing energy is taken from each end member's own lowest state, which for YPd3 has no moments.", "The structure is the supercell's average, in FePd3's symmetry, and the atoms lie up to 0.14 Å from its sites. A learned potential took the relaxation's first steps, and DFT finished it.", "The formation energy is relative to ferromagnetic bcc Fe, hcp Y (ferromagnetic in r²SCAN, unlike the real metal; the moments lower that metal by about 40 meV per Y atom) and fcc Pd (ferromagnetic in r²SCAN, unlike the real metal; the moments lower that metal by about 10 meV per Pd atom)."]}, "run_times": {"this_property": ["r²SCAN single point, 10 runs: from 3 s (4 atoms, 256 k-points, spin-polarised) to 41 s (16 atoms, 256 k-points, spin-polarised, light settings) on 4 vCPUs, summing to 2.1 min.", "r²SCAN relaxation, 3 runs (spin-polarised, 5 steps): from 14 s (4 atoms, 686 k-points) to 55 s (4 atoms, 3,456 k-points) on 4 vCPUs, summing to 97 s.", "r²SCAN single point (4 atoms, 686 k-points, spin-polarised, light settings): 8 s on 4 vCPUs (AMD EPYC).", "r²SCAN single point with band energies (4 atoms, 3,456 k-points, bands at 140 k-points, spin-polarised): 20 s on 4 vCPUs (Intel Xeon Platinum 8375C).", "The learned potential PET-MAD, first guess at the structure, which DFT may not use (4 atoms): 11 s on 4 vCPUs (AMD EPYC).", "r²SCAN single point, 6 runs (4 atoms): from 3 s (128 k-points, spin-polarised) to 7 s (2,000 k-points, spin-polarised) on 4 vCPUs (AMD EPYC), summing to 28 s.", "r²SCAN single point (64 atoms, 5×5×5 k-mesh, spin-polarised): 12 min on 16 vCPUs (AMD EPYC).", "r²SCAN relaxation, 2 runs (4 atoms): 4 s (9×9×9 k-mesh, 2 steps) and 9 s (3,456 k-points, 4 steps) on 4 vCPUs (AMD EPYC).", "r²SCAN relaxation (64 atoms, 60 k-points, spin-polarised, 4 steps): 8.4 min on 16 vCPUs (AMD EPYC).", "r²SCAN single point with band energies (4 atoms, 686 k-points, bands at 140 k-points): 5 s on 4 vCPUs (AMD EPYC).", "The learned potential PET-OMat, relaxations of the shaken end members, with the choice of their supercell (64 atoms): 23 s on 4 vCPUs (AMD EPYC).", "icet and the learned potential PET-OMat, search for a special quasirandom structure, and its relaxation to start DFT from (64 atoms): 25 s on 4 vCPUs (AMD EPYC).", "Together these used 5.8 vCPU-hours.", "Its runs, timed or not, include those on its pure end members."]}}